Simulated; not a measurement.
{"formula": "PtS2", "space_group": "R-3m", "property": "point defect", "of": {"defect": "interstitial H"}, "method": {"name": "HSE06 supercell at one k-point, with the atoms held where r²SCAN+rVV10 left them after a search in PBEsol, and corrected for its size", "program": "VASP 6.6.1, with our DFT code for the band gap and the permittivities, our DFT code for the step to the valence-band top, and pydefect 0.10.1 for the correction", "known_error": "This sort of defect wasn't checked systematically, but donors' levels deeper than 0.1 eV were 0.3 eV from measured ones on average, and anion vacancies' 0.5 eV. Any check of this hybrid's levels against measurement, here or in the notes, used r²SCAN's step from the supercell's highest filled level to the valence-band top. None was repeated with the hybrid's own step, which is used here. That step is calculated in our DFT code, and is taken to be the same in VASP."}, "notes": ["Charges from +1 to −1 were calculated, in a supercell of 48 atoms whose images lie 10.2 Å apart. There, at one mean-value k-point, away from Γ, VASP relaxed ten defect structures with PBEsol, and then, with r²SCAN+rVV10, the best at each charge that the defect held. A relaxation stops, often at its first step in the second functional, once it is predicted to gain under 4 meV more in the first or 8 meV in the second, and that gain is counted. One that runs out of steps may have up to 50 meV left. The size correction (after Kumagai and Oba) uses a static permittivity of 4.1 to 13.3 by axis.", "Only the nearest neighbours are listed, so longer bonds may be left out.", "The remaining notes are on the crystal's structure and ground state.", "The gap in r²SCAN+rVV10 is typically 20 to 30% too narrow, by our tests."], "caution": "Some of these results are doubtful; see the notes after them.", "structure": {"cell": {"a": 3.523, "c": 18.561}, "sites": [["Pt", "3a", 0, 0, 0], ["S", "6c", 0, 0, 0.4005]], "relaxed_in": "r²SCAN+rVV10", "starting_structure": "a calculated one from the Alexandria database"}, "values": {"host_band_gap_eV": 2.07, "stable_charges": [1, 0, -1], "transition_levels": [{"charges": "+1/0", "above_valence_band_eV": 1.44, "below_conduction_band_eV": 0.64}, {"charges": "0/-1", "above_valence_band_eV": 1.6, "below_conduction_band_eV": 0.48}]}, "ground_state": {"method": "r²SCAN+rVV10", "program": "our DFT code", "energy_above_hull_meV_per_atom": 38, "magnetic_order": "none"}, "notes_on_the_results": {"notes": ["VASP then ran HSE06 on four of the defect's structures and on the perfect cell, with the atoms held. Those are the states that were stable in r²SCAN or might become so, and the hybrid hasn't tested any other charge. The valence-band top is the perfect cell's highest level, moved by HSE06's own step from its k-point to the true top, and the gap of 2.1 eV is HSE06's by our DFT code. These values leave out spin–orbit coupling, which widens the ground state's gap by 0.03 eV. The step from the perfect cell's highest filled level to the valence-band top is 0.16 eV, by two HSE06 runs in our DFT code on r²SCAN+rVV10's structures: the perfect supercell at its one k-point, and the crystal's own cell on a k-mesh. Having only one k-point shifts that level, usually downwards through the exact exchange, and counting the step from it cancels that error.", "As the Fermi level rises through the gap, the defect's charge goes from +1 to 0, then −1. (+1/0) lies 1.44 eV above the valence-band top and 0.64 eV below the conduction-band bottom. (0/−1) lies 1.60 eV above the valence-band top and 0.48 eV below the conduction-band bottom.", "Counting from the valence-band top, the study from r²SCAN+rVV10's energies, in the same gap, has (+1/0) at 1.39 eV; (0/−1) at 1.61 eV.", "At a charge of +1, it has 1 S at 1.39 Å. At a charge of 0, with one unpaired electron and 82% of the atoms' spin on one Pt and one S, it has 1 S at 1.37 Å. At a charge of −1, it has 1 S at 1.37 Å.", "The charge 0 is stable by only 0.08 eV, which is within this method's error, so it may not be stable at all.", "The remaining notes are on the crystal's structure and ground state.", "The crystal lies 38 meV per atom above another structure of this formula, a measured one (COD 1541044) in space group P-3m1."]}, "run_times": {"this_property": ["Our DFT code, r²SCAN single point, 2 runs (3 atoms): 3 s (196 k-points) and 5 s (578 k-points) on 4 vCPUs (AMD EPYC).", "Our DFT code, r²SCAN single point with band energies, 3 runs (3 atoms, 196 k-points): from 3 s (bands at 100 k-points) to 5 s (bands at 70 k-points) on 4 vCPUs (AMD EPYC), summing to 11 s.", "Our DFT code, HSE06 single point with band energies (3 atoms, 196 k-points, bands at 6 k-points): 31 s on 16 vCPUs (AMD EPYC).", "Our DFT code, r²SCAN single point with band energies (3 atoms, 256 k-points, bands at 4 k-points): 5 s on 4 vCPUs (AMD EPYC).", "Our DFT code, r²SCAN DFPT Γ-point phonons, permittivity and Born charges with their ground state (3 atoms, 256 k-points, further k-points of its own for the field's response): 29 s on 4 vCPUs (AMD EPYC).", "pydefect, finite-size charge corrections, 16 runs: 2 to 3 s each on 4 vCPUs, summing to 36 s.", "Our DFT code, HSE06 single point of the perfect supercell for the step to the valence-band top (48 atoms, 1 k-point): 16 s on 16 vCPUs (Intel Xeon).", "Our DFT code, HSE06 single point with band edges for the step to the valence-band top (3 atoms, 256 k-points): 8 s on 16 vCPUs (Intel Xeon).", "Its runs, timed or not, include those on the perfect crystal, and the semilocal search for the defect's structures."]}}